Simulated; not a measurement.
{"formula": "InSnF4", "space_group": "P-1", "property": "Mössbauer parameters", "of": {"nucleus": "119Sn"}, "method": {"name": "r²SCAN", "program": "dft", "known_error": "In our tests its isomer shifts missed 27 measured ones by 0.12 mm/s on average, and its splittings were typically a quarter off, and too large for tin(II)."}, "notes": ["The parameters are for atoms at rest. Velocities are for the γ ray of 23.87 keV. The splitting has the sign of eQVzz, for the excited level's tabulated quadrupole moment Q of −132 mb (Stone, IAEA, INDC(NDS)-0833, 2021). A site's number counts its element's sites in the structure's order.", "The isomer shift is against CaSnO₃ or SnO₂, from the density at the nucleus by a straight line that is fitted to the measured shifts of 27 sites. How well it ranks similar crystals hasn't been tested.", "Spin–orbit coupling is left out, which can move the gradients at and beside In and Sn. In our tests it moved some heavy elements' by next to nothing, and Bi's in Bi₂Se₃ by over half.", "The remaining notes are on the crystal's structure and ground state.", "The gap of a halide in r²SCAN is typically 25 to 35% too narrow, by our tests."], "structure": {"cell": {"a": 5.456, "b": 6.202, "c": 7.318, "alpha": 108.04, "beta": 109.9, "gamma": 89.62}, "sites": [["In", "2i", 0.2447, 0.7127, 0.499], ["Sn", "1a", 0, 0, 0], ["Sn", "1e", 0.5, 0.5, 0], ["F", "2i", 0.023, 0.9467, 0.7265], ["F", "2i", 0.1803, 0.4693, 0.6807], ["F", "2i", 0.1921, 0.3083, 0.0917], ["F", "2i", 0.3374, 0.8709, 0.0871]], "relaxed_in": "r²SCAN", "starting_structure": "a calculated one from the Alexandria database"}, "values": {"sites": {"Sn1": {"isomer_shift_mm_per_s": -0.21, "quadrupole_splitting_mm_per_s": 0.25, "Vzz_1e21_V_per_m2": -2.83, "asymmetry": 0.6, "Vzz_axis": "towards a neighbouring F"}, "Sn2": {"isomer_shift_mm_per_s": 4.56, "quadrupole_splitting_mm_per_s": 0.78, "Vzz_1e21_V_per_m2": -9.33, "asymmetry": 0.14, "Vzz_axis": "towards a neighbouring F"}}, "mean_isomer_shift_mm_per_s": 2.17}, "ground_state": {"method": "r²SCAN", "program": "dft", "energy_above_hull_meV_per_atom": 139, "magnetic_order": "none"}, "notes_on_the_results": {"notes": ["By Löwdin's projections, Sn1's valence shell holds 0.73 s and 1.23 p electrons, of which the p orbital along the axis of Vzz holds 0.41 electrons, and the two across it 0.41 each on average; Sn2's valence shell holds 1.88 s and 0.87 p electrons, of which the p orbital along the axis of Vzz holds 0.34 electrons, and the two across it 0.27 each on average. These counts move charge from anions to cations, so they compare only between sites with like neighbours, and to about 0.03 electron. In our tests an imbalance of under 0.2 electron followed the gradient poorly. In a few test crystals an s electron was worth about +3.6 mm/s of shift, and a p electron −0.4."]}, "run_times": {"this_property": ["r²SCAN single point with electric field gradients (12 atoms, 180 k-points): 8 s on 16 vCPUs (AMD EPYC).", "r²SCAN single point (12 atoms, 180 k-points): 9 s on 16 vCPUs (AMD EPYC).", "Together these used 4.5 vCPU-minutes."]}}